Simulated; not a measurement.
{"material": "PdSi on AlN(000-1)", "family": "contacts to nitride semiconductors", "design": {"semiconductor": "AlN", "face": "(000-1)", "contact": "PdSi"}, "name": "PdSi on AlN(000-1)", "semiconductor": "AlN", "semiconductor_face": "(000-1)", "contact": "PdSi", "contact_structure": "MnP type", "contact_space_group": "Pnma", "spin": "none, so any magnetic order is left out", "terminating_element": null, "segregated_element": null, "method": "Periodic cells of alternating semiconductor and contact, each with two interfaces and its own orientation of the contact, which takes the strain. The learned potential PET-MAD chose each cell's endings and arrangement. Our DFT code then relaxed all but the semiconductor's middle in r²SCAN (PAW, 480 eV). A barrier joins r²SCAN's Fermi level to the bulk's HSE06 band edges through the electrostatic potential in that middle, with spin–orbit coupling in the valence edge. It is the named face's, and the interface energy is the mean of that face's and the opposite one's. The interface energy is against the bulk semiconductor and the strained contact, whose strain energy is the learned potential's, at the chemical potentials given, which are in the middle of any range that is left free, and against the pure element for any added atoms. That with no reservoir has each cell at the potentials that favour it least, of those that the two crystals allow. A relaxation has settled once its forces are under 0.12 eV/Å and the next step promises under 0.03 eV, or once they are under 0.35 eV/Å and two steps have gained under 0.03 eV.", "check_against_measurements": {"summary": "This method failed its comparison with measurements on such contacts. Against published electron barriers of 13 contacts on GaN and AlN, it was 1.16 eV off (root mean square), though studies of n-type and p-type layers differ by more than that among themselves. Within one study, the difference between two contacts was 1.00 eV off, which is worse than the 0.42 eV of predicting none. AlGaN₂, BN, most compounds and interface energies are unchecked. That comparison came before the search was made to favour stoichiometric faces, and a rerun of most of its cases was still worse than predicting none. The calculated gaps of GaN and AlN are 3.15 and 5.61 eV, against a measured 3.43 (Liu et al., MRS Proceedings) and 6.02 (Physical Review B 82, 075208, 2010). So these values are this method's, and aren't known to be a real contact's.", "properties": {}}, "notes": ["on this polar face the barrier is rough, as the potential's slope in the semiconductor's middle is followed in a straight line to the face", "every interface is clean and at 0 K; the search lets the outer 3 to 4 Å of each crystal mix, which for a reactive metal can take up most or all of the contact, as that may be only 11 Å thick", "the search is short and can miss the lowest arrangement, and the barriers have no image lowering or band bending", "the k-mesh is shifted to leave out the zone's centre, so states at a band's very edge aren't sampled; a negative barrier means that the Fermi level lies in the band, and its size is rough", "VASP supplied the band edges' small steps from the k-mesh to the true extrema, and the spin–orbit shift", "in choosing the cells, any more or less N than a stoichiometric face has was priced at whichever end of the semiconductor's range of chemical potentials favours it least", "the search could add or remove outer atoms, so the element that meets the contact needn't be the one that usually ends this face"], "electron_barrier_eV": 2.07, "hole_barrier_eV": 3.54, "hse06_band_gap_eV": 5.61, "interface_energy_J_per_m2": 1.62, "interface_energy_with_no_reservoir_J_per_m2": 1.83, "values_are": "means over the cells", "cells_without_a_result": 0, "barrier_standard_error_eV": 0.85, "barrier_standard_error_is": "from these cells' scatter", "chemical_potentials_against_the_elements_eV": {"Al": -1.63, "N": -1.63, "Pd": -0.51, "Si": -0.51}, "cells": [{"contact_face": "(010)", "contact_strains_percent": [1.4, -3.6], "area_angstrom2": 33.4, "formula": "Al36N36Pd20Si17", "electron_barrier_eV": 2.92, "hole_barrier_eV": 2.69, "interface_energy_J_per_m2": 1.42, "rough_electron_barrier_at_the_opposite_face_eV": 2.62, "k_mesh": [6, 4, 1], "largest_force_eV_per_angstrom": 0.028, "relaxation_settled": true, "thickest_mixed_layer_angstrom": 0.0, "contact_atoms": 37, "contact_atoms_over_3.6_angstrom_from_the_semiconductors": 28, "structure_from_the_learned_potential": {"lattice_angstrom": [[4.659, 2.69, 0.0], [-3.106, 5.38, 0.0], [1.446, -0.681, 38.731]], "species": ["Pd", "Pd", "Si", "Si", "Pd", "Si", "Pd", "Pd", "Pd", "Al", "Al", "Al", "Al", "N", "N", "N", "N", "Al", "Al", "Al", "Al", "N", "N", "N", "N", "Al", "Al", "Al", "Al", "N", "N", "N", "N", "Al", "Al", "Al", "Al", "N", "N", "N", "N", "Al", "Al", "Al", "Al", "N", "N", "N", "N", "Al", "Al", "Al", "Al", "N", "N", "N", "N", "Al", "Al", "Al", "Al", "N", "N", "N", "N", "Al", "Al", "Al", "Al", "N", "N", "N", "N", "Al", "Al", "Al", "Al", "N", "N", "N", "N", "Si", "Si", "Pd", "Pd", "Pd", "Pd", "Si", "Si", "Pd", "Si", "Si", "Pd", "Pd", "Si", "Pd", "Si", "Pd", "Si", "Si", "Pd", "Pd", "Si", "Pd", "Si", "Pd", "Si", "Si", "Pd"], "cartesian_positions_angstrom": [[2.008, 2.204, -14.704], [0.044, 0.168, -14.65], [-0.717, 5.106, -14.53], [2.784, 4.477, -14.478], [-1.789, 3.573, -12.911], [0.595, 6.732, -12.893], [0.783, 4.371, -12.827], [3.263, 3.565, -12.246], [1.454, 0.969, -12.209], [3.109, 5.376, -10.319], [-0.001, 5.368, -10.304], [1.555, 2.711, -10.274], [4.663, 2.685, -10.208], [-0.005, 3.588, -9.701], [1.554, 6.264, -9.693], [1.565, 0.904, -9.653], [3.104, 3.59, -9.636], [-0.004, 3.587, -7.755], [1.554, 6.268, -7.753], [1.559, 0.9, -7.721], [3.104, 3.59, -7.717], [0.003, 5.376, -7.182], [-3.104, 5.374, -7.184], [-1.552, 2.694, -7.179], [1.547, 2.692, -7.176], [3.108, 5.382, -5.262], [0.003, 5.378, -5.263], [0.001, -0.003, -5.262], [1.55, 2.691, -5.258], [1.553, 6.275, -4.69], [1.554, 0.895, -4.694], [3.106, 3.586, -4.694], [-0.001, 3.587, -4.688], [1.553, 6.276, -2.781], [1.553, 0.897, -2.781], [3.106, 3.586, -2.781], [0.0, 3.586, -2.781], [3.106, 5.38, -2.193], [0.0, 5.38, -2.193], [0.0, 0.0, -2.193], [1.553, 2.69, -2.193], [3.106, 5.38, -0.294], [0.0, 5.38, -0.294], [0.0, 0.0, -0.294], [1.553, 2.69, -0.294], [1.553, 6.276, 0.294], [1.553, 0.897, 0.294], [3.106, 3.586, 0.294], [0.0, 3.586, 0.294], [1.553, 6.276, 2.193], [1.553, 0.897, 2.193], [3.106, 3.586, 2.193], [0.0, 3.586, 2.193], [3.106, 5.38, 2.781], [0.0, 5.38, 2.781], [0.0, 0.0, 2.781], [1.553, 2.69, 2.781], [3.108, 5.379, 4.683], [0.0, 5.379, 4.67], [0.0, -0.0, 4.67], [1.554, 2.691, 4.683], [1.547, 6.279, 5.272], [1.553, 0.889, 5.273], [3.113, 3.581, 5.281], [-0.0, 3.594, 5.282], [1.55, 6.282, 7.159], [-1.55, 6.27, 7.159], [3.111, 3.576, 7.178], [-0.006, 3.596, 7.179], [1.546, 2.673, 7.736], [3.088, 5.38, 7.736], [-3.082, 5.37, 7.809], [0.005, 5.404, 7.808], [1.54, 2.73, 9.615], [-1.522, 2.656, 9.616], [4.646, 2.702, 9.708], [0.006, 5.359, 9.708], [-0.021, 3.582, 10.141], [3.093, 3.567, 10.142], [1.568, 0.914, 10.359], [1.577, 6.278, 10.358], [1.584, 1.355, 12.082], [1.968, 6.069, 12.081], [-0.282, 2.944, 12.291], [2.41, 3.659, 12.293], [-1.625, 4.93, 13.758], [0.355, 6.879, 13.76], [-0.413, 1.135, 13.806], [0.779, 4.447, 13.808], [2.348, 3.581, 15.528], [1.579, 1.288, 15.531], [1.912, 6.096, 15.532], [-0.378, 2.923, 15.534], [-1.59, 4.913, 17.275], [-0.441, 1.142, 17.246], [0.358, 6.915, 17.274], [0.778, 4.418, 17.247], [2.342, 3.596, 18.99], [1.586, 1.304, 19.002], [1.926, 6.09, 19.001], [-0.367, 2.907, 18.985], [-1.581, 4.909, 20.722], [-0.441, 1.147, 20.728], [0.36, 6.921, 20.728], [0.779, 4.404, 20.732], [2.333, 3.612, 22.479], [1.579, 1.302, 22.469], [1.939, 6.084, 22.44], [-0.355, 2.882, 22.473]]}, "structure_relaxed_in_r2scan": {"lattice_angstrom": [[4.659, 2.69, 0.0], [-3.106, 5.38, 0.0], [1.495, -0.656, 38.885]], "species": ["Pd", "Pd", "Si", "Si", "Pd", "Si", "Pd", "Pd", "Pd", "Al", "Al", "Al", "Al", "N", "N", "N", "N", "Al", "Al", "Al", "Al", "N", "N", "N", "N", "Al", "Al", "Al", "Al", "N", "N", "N", "N", "Al", "Al", "Al", "Al", "N", "N", "N", "N", "Al", "Al", "Al", "Al", "N", "N", "N", "N", "Al", "Al", "Al", "Al", "N", "N", "N", "N", "Al", "Al", "Al", "Al", "N", "N", "N", "N", "Al", "Al", "Al", "Al", "N", "N", "N", "N", "Al", "Al", "Al", "Al", "N", "N", "N", "N", "Si", "Si", "Pd", "Pd", "Pd", "Pd", "Si", "Si", "Pd", "Si", "Si", "Pd", "Pd", "Si", "Pd", "Si", "Pd", "Si", "Si", "Pd", "Pd", "Si", "Pd", "Si", "Pd", "Si", "Si", "Pd"], "cartesian_positions_angstrom": [[2.0, 2.212, -14.785], [0.047, 0.18, -14.702], [-0.717, 5.111, -14.564], [2.761, 4.483, -14.539], [-1.775, 3.575, -12.95], [0.61, 6.746, -12.949], [0.808, 4.376, -12.867], [3.316, 3.568, -12.319], [1.519, 0.922, -12.263], [3.107, 5.373, -10.359], [-0.011, 5.368, -10.312], [1.569, 2.707, -10.312], [4.655, 2.704, -10.23], [-0.003, 3.579, -9.704], [1.548, 6.271, -9.706], [1.56, 0.902, -9.634], [3.097, 3.598, -9.619], [-0.002, 3.583, -7.784], [1.554, 6.27, -7.784], [1.556, 0.9, -7.738], [3.101, 3.593, -7.735], [0.006, 5.375, -7.18], [-3.106, 5.373, -7.175], [-1.553, 2.7, -7.173], [1.546, 2.694, -7.164], [3.106, 5.385, -5.271], [0.003, 5.377, -5.274], [-0.0, -0.004, -5.27], [1.548, 2.692, -5.265], [1.552, 6.275, -4.681], [1.553, 0.895, -4.686], [3.106, 3.588, -4.686], [-0.002, 3.588, -4.679], [1.553, 6.276, -2.781], [1.553, 0.897, -2.781], [3.106, 3.586, -2.781], [0.0, 3.586, -2.781], [3.106, 5.38, -2.193], [0.0, 5.38, -2.193], [0.0, 0.0, -2.193], [1.553, 2.69, -2.193], [3.106, 5.38, -0.294], [0.0, 5.38, -0.294], [0.0, 0.0, -0.294], [1.553, 2.69, -0.294], [1.553, 6.276, 0.294], [1.553, 0.897, 0.294], [3.106, 3.586, 0.294], [0.0, 3.586, 0.294], [1.553, 6.276, 2.193], [1.553, 0.897, 2.193], [3.106, 3.586, 2.193], [0.0, 3.586, 2.193], [3.106, 5.38, 2.781], [0.0, 5.38, 2.781], [0.0, 0.0, 2.781], [1.553, 2.69, 2.781], [3.105, 5.376, 4.69], [-0.004, 5.376, 4.674], [-0.004, -0.003, 4.673], [1.55, 2.689, 4.691], [1.543, 6.277, 5.262], [1.549, 0.886, 5.262], [3.11, 3.578, 5.275], [-0.005, 3.592, 5.277], [1.543, 6.279, 7.155], [-1.554, 6.264, 7.156], [3.108, 3.569, 7.184], [-0.012, 3.593, 7.189], [1.541, 2.665, 7.716], [3.078, 5.375, 7.716], [-3.084, 5.365, 7.797], [0.0, 5.405, 7.793], [1.529, 2.718, 9.605], [-1.539, 2.65, 9.606], [4.64, 2.694, 9.712], [-0.002, 5.354, 9.706], [-0.033, 3.571, 10.088], [3.078, 3.561, 10.106], [1.563, 0.915, 10.343], [1.574, 6.269, 10.348], [1.585, 1.367, 12.073], [1.988, 6.059, 12.078], [-0.272, 2.935, 12.259], [2.42, 3.654, 12.278], [-1.627, 4.948, 13.734], [0.374, 6.87, 13.758], [-0.412, 1.151, 13.801], [0.766, 4.438, 13.781], [2.357, 3.616, 15.526], [1.622, 1.289, 15.531], [1.95, 6.14, 15.528], [-0.348, 2.924, 15.586], [-1.578, 4.954, 17.327], [-0.467, 1.161, 17.284], [0.394, 6.914, 17.285], [0.791, 4.397, 17.281], [2.35, 3.632, 19.06], [1.654, 1.326, 19.05], [1.95, 6.137, 19.055], [-0.338, 2.901, 19.044], [-1.574, 4.954, 20.761], [-0.448, 1.176, 20.817], [0.394, 6.922, 20.814], [0.785, 4.392, 20.814], [2.354, 3.644, 22.565], [1.61, 1.322, 22.564], [1.982, 6.127, 22.541], [-0.326, 2.904, 22.547]]}}, {"contact_face": "(100)", "contact_strains_percent": [3.9, 1.4], "area_angstrom2": 66.8, "formula": "Al72N72Pd32Si31", "electron_barrier_eV": 1.22, "hole_barrier_eV": 4.39, "interface_energy_J_per_m2": 1.81, "rough_electron_barrier_at_the_opposite_face_eV": 2.94, "k_mesh": [4, 4, 1], "largest_force_eV_per_angstrom": 0.04, "relaxation_settled": true, "thickest_mixed_layer_angstrom": 0.0, "contact_atoms": 63, "contact_atoms_over_3.6_angstrom_from_the_semiconductors": 43, "structure_from_the_learned_potential": {"lattice_angstrom": [[6.212, 0.0, 0.0], [0.0, 10.759, 0.0], [-0.747, -1.913, 37.093]], "species": ["Pd", "Pd", "Pd", "Pd", "Pd", "Pd", "Si", "Si", "Si", "Si", "Si", "Si", "Pd", "Pd", "Pd", "Pd", "Pd", "Pd", "Pd", "Al", "Al", "Al", "Al", "Al", "Al", "Al", "Al", "N", "N", "N", "N", "N", "N", "N", "N", "Al", "Al", "Al", "Al", "Al", "Al", "Al", "Al", "N", "N", "N", "N", "N", "N", "N", "N", "Al", "Al", "Al", "Al", "Al", "Al", "Al", "Al", "N", "N", "N", "N", "N", "N", "N", "N", "Al", "Al", "Al", "Al", "Al", "Al", "Al", "Al", "N", "N", "N", "N", "N", "N", "N", "N", "Al", "Al", "Al", "Al", "Al", "Al", "Al", "Al", "N", "N", "N", "N", "N", "N", "N", "N", "Al", "Al", "Al", "Al", "Al", "Al", "Al", "Al", "N", "N", "N", "N", "N", "N", "N", "N", "Al", "Al", "Al", "Al", "Al", "Al", "Al", "Al", "N", "N", "N", "N", "N", "N", "N", "N", "Al", "Al", "Al", "Al", "Al", "Al", "Al", "Al", "N", "N", "N", "N", "N", "N", "N", "N", "Al", "Al", "Al", "Al", "Al", "Al", "Al", "Al", "N", "N", "N", "N", "N", "N", "N", "N", "Si", "Si", "Si", "Si", "Si", "Si", "Si", "Pd", "Pd", "Pd", "Pd", "Pd", "Pd", "Pd", "Si", "Si", "Si", "Si", "Si", "Si", "Pd", "Pd", "Pd", "Pd", "Pd", "Pd", "Si", "Si", "Si", "Si", "Si", "Si", "Pd", "Pd", "Pd", "Pd", "Pd", "Pd", "Si", "Si", "Si", "Si", "Si", "Si"], "cartesian_positions_angstrom": [[2.887, 5.645, -15.288], [0.538, 7.447, -15.239], [2.884, 1.952, -15.207], [0.543, 3.857, -15.229], [2.867, 9.285, -15.151], [0.409, 0.28, -15.156], [5.232, 5.658, -14.333], [5.218, 2.151, -14.24], [5.251, 9.158, -14.204], [2.688, 0.32, -13.199], [1.96, 7.4, -13.212], [1.894, 4.096, -13.126], [0.862, 1.802, -12.726], [0.864, 9.632, -12.632], [3.472, 5.736, -12.59], [3.593, 2.456, -12.533], [5.858, 7.175, -12.536], [5.782, 4.21, -12.518], [3.692, 9.002, -12.448], [1.496, 8.08, -10.333], [0.05, 10.745, -10.32], [3.122, 10.747, -10.289], [1.558, 2.677, -10.294], [6.165, 5.417, -10.282], [4.672, 2.721, -10.248], [4.691, 8.025, -10.24], [3.1, 5.387, -10.16], [4.692, 0.886, -9.752], [3.094, 8.941, -9.719], [1.523, 6.295, -9.694], [1.583, 0.886, -9.685], [0.022, 3.6, -9.674], [3.089, 3.579, -9.65], [6.205, 8.98, -9.644], [4.645, 6.272, -9.581], [4.673, 0.891, -7.778], [3.103, 8.958, -7.76], [1.56, 0.895, -7.755], [1.537, 6.285, -7.75], [0.009, 3.592, -7.742], [0.001, 8.972, -7.733], [3.098, 3.579, -7.729], [4.657, 6.276, -7.692], [3.118, 10.755, -7.205], [4.663, 2.683, -7.196], [0.006, 0.008, -7.183], [1.554, 8.072, -7.175], [1.55, 2.681, -7.173], [3.088, 5.377, -7.172], [4.656, 8.079, -7.167], [0.003, 5.377, -7.158], [0.003, 5.377, -5.253], [1.555, 8.071, -5.261], [0.002, 0.003, -5.268], [1.553, 2.685, -5.262], [3.099, 5.378, -5.259], [4.658, 8.076, -5.258], [3.111, 10.758, -5.276], [4.661, 2.685, -5.271], [4.656, 6.276, -4.69], [6.213, 8.969, -4.687], [4.659, 0.895, -4.69], [6.211, 3.582, -4.686], [1.552, 6.278, -4.68], [3.105, 8.97, -4.686], [1.557, 0.892, -4.69], [3.107, 3.582, -4.691], [4.659, 6.276, -2.781], [6.212, 8.966, -2.781], [4.659, 0.897, -2.781], [6.212, 3.586, -2.781], [1.553, 6.276, -2.781], [3.106, 8.966, -2.781], [1.553, 0.897, -2.781], [3.106, 3.586, -2.781], [0.0, 5.38, -2.193], [1.553, 8.069, -2.193], [0.0, 0.0, -2.193], [1.553, 2.69, -2.193], [3.106, 5.38, -2.193], [4.659, 8.069, -2.193], [3.106, 10.759, -2.193], [4.659, 2.69, -2.193], [0.0, 5.38, -0.294], [1.553, 8.069, -0.294], [0.0, 0.0, -0.294], [1.553, 2.69, -0.294], [3.106, 5.38, -0.294], [4.659, 8.069, -0.294], [3.106, 10.759, -0.294], [4.659, 2.69, -0.294], [4.659, 6.276, 0.294], [6.212, 8.966, 0.294], [4.659, 0.897, 0.294], [6.212, 3.586, 0.294], [1.553, 6.276, 0.294], [3.106, 8.966, 0.294], [1.553, 0.897, 0.294], [3.106, 3.586, 0.294], [4.659, 6.276, 2.193], [6.212, 8.966, 2.193], [4.659, 0.897, 2.193], [6.212, 3.586, 2.193], [1.553, 6.276, 2.193], [3.106, 8.966, 2.193], [1.553, 0.897, 2.193], [3.106, 3.586, 2.193], [0.0, 5.38, 2.781], [1.553, 8.069, 2.781], [0.0, 0.0, 2.781], [1.553, 2.69, 2.781], [3.106, 5.38, 2.781], [4.659, 8.069, 2.781], [3.106, 10.759, 2.781], [4.659, 2.69, 2.781], [0.0, 5.376, 4.673], [1.553, 8.062, 4.664], [0.0, 0.005, 4.67], [1.556, 2.694, 4.677], [3.111, 5.375, 4.668], [4.659, 8.064, 4.661], [3.103, 10.767, 4.661], [4.66, 2.695, 4.665], [4.658, 6.269, 5.301], [6.21, 8.96, 5.265], [4.653, 0.909, 5.277], [6.207, 3.587, 5.303], [1.559, 6.261, 5.297], [3.106, 8.968, 5.258], [1.554, 0.904, 5.284], [3.115, 3.59, 5.309], [3.104, 8.976, 7.119], [6.202, 8.963, 7.134], [4.646, 0.905, 7.151], [1.55, 0.911, 7.168], [1.568, 6.251, 7.176], [-0.001, 3.589, 7.186], [4.654, 6.269, 7.183], [3.122, 3.592, 7.196], [6.19, -0.0, 7.716], [1.563, 8.058, 7.732], [4.636, 8.07, 7.766], [1.561, 2.723, 7.794], [3.108, 10.753, 7.771], [6.211, 5.382, 7.831], [4.669, 2.686, 7.874], [3.122, 5.367, 7.889], [1.579, 8.061, 9.569], [0.013, 0.024, 9.571], [4.621, 8.114, 9.619], [1.569, 2.67, 9.668], [3.043, 0.019, 9.649], [0.008, 5.39, 9.696], [4.685, 2.656, 9.766], [3.144, 5.345, 9.789], [0.006, 8.974, 10.094], [1.51, 0.906, 10.12], [1.58, 6.282, 10.304], [4.635, 0.81, 10.314], [3.072, 8.985, 10.312], [4.682, 6.346, 10.343], [0.036, 3.619, 10.381], [3.13, 3.521, 10.444], [0.288, 8.831, 11.833], [5.023, 6.798, 12.071], [1.319, 6.564, 12.066], [4.84, 0.541, 12.087], [2.62, 9.083, 12.101], [0.303, 3.465, 12.179], [2.902, 3.089, 12.243], [0.973, 1.075, 12.318], [4.861, 2.41, 13.512], [1.861, 4.769, 13.564], [3.104, 7.25, 13.562], [3.102, 0.126, 13.668], [5.265, 9.192, 13.715], [5.235, 5.254, 13.791], [0.618, 0.242, 14.533], [0.455, 7.313, 14.671], [0.208, 3.646, 15.058], [3.555, 5.548, 15.509], [3.597, 9.112, 15.457], [3.579, 1.857, 15.534], [5.966, 5.628, 16.458], [5.96, 9.158, 16.413], [5.981, 1.727, 16.374], [2.146, 7.404, 16.387], [2.135, 0.058, 16.418], [2.178, 3.684, 16.376], [4.493, 7.374, 17.389], [4.461, 0.1, 17.406], [4.539, 3.709, 17.36], [1.406, 5.56, 18.222], [1.377, 9.112, 18.238], [1.406, 1.914, 18.211], [5.223, 5.547, 19.155], [5.209, 9.105, 19.167], [5.232, 1.943, 19.131], [2.846, 7.337, 19.187], [2.838, 0.146, 19.183], [2.84, 3.747, 19.12], [0.47, 7.34, 20.143], [0.45, 0.13, 20.134], [0.454, 3.736, 20.091], [3.567, 5.555, 20.96], [3.599, 9.089, 21.004], [3.57, 1.914, 20.958]]}, "structure_relaxed_in_r2scan": {"lattice_angstrom": [[6.212, 0.0, 0.0], [0.0, 10.759, 0.0], [-0.726, -1.877, 37.091]], "species": ["Pd", "Pd", "Pd", "Pd", "Pd", "Pd", "Si", "Si", "Si", "Si", "Si", "Si", "Pd", "Pd", "Pd", "Pd", "Pd", "Pd", "Pd", "Al", "Al", "Al", "Al", "Al", "Al", "Al", "Al", "N", "N", "N", "N", "N", "N", "N", "N", "Al", "Al", "Al", "Al", "Al", "Al", "Al", "Al", "N", "N", "N", "N", "N", "N", "N", "N", "Al", "Al", "Al", "Al", "Al", "Al", "Al", "Al", "N", "N", "N", "N", "N", "N", "N", "N", "Al", "Al", "Al", "Al", "Al", "Al", "Al", "Al", "N", "N", "N", "N", "N", "N", "N", "N", "Al", "Al", "Al", "Al", "Al", "Al", "Al", "Al", "N", "N", "N", "N", "N", "N", "N", "N", "Al", "Al", "Al", "Al", "Al", "Al", "Al", "Al", "N", "N", "N", "N", "N", "N", "N", "N", "Al", "Al", "Al", "Al", "Al", "Al", "Al", "Al", "N", "N", "N", "N", "N", "N", "N", "N", "Al", "Al", "Al", "Al", "Al", "Al", "Al", "Al", "N", "N", "N", "N", "N", "N", "N", "N", "Al", "Al", "Al", "Al", "Al", "Al", "Al", "Al", "N", "N", "N", "N", "N", "N", "N", "N", "Si", "Si", "Si", "Si", "Si", "Si", "Si", "Pd", "Pd", "Pd", "Pd", "Pd", "Pd", "Pd", "Si", "Si", "Si", "Si", "Si", "Si", "Pd", "Pd", "Pd", "Pd", "Pd", "Pd", "Si", "Si", "Si", "Si", "Si", "Si", "Pd", "Pd", "Pd", "Pd", "Pd", "Pd", "Si", "Si", "Si", "Si", "Si", "Si"], "cartesian_positions_angstrom": [[2.9, 5.662, -15.335], [0.502, 7.509, -15.255], [2.887, 1.971, -15.238], [0.51, 3.833, -15.235], [2.877, 9.291, -15.208], [0.388, 0.266, -15.135], [5.275, 5.678, -14.333], [5.22, 2.114, -14.256], [5.248, 9.193, -14.2], [2.63, 0.327, -13.28], [1.975, 7.419, -13.289], [1.913, 4.07, -13.224], [0.845, 1.828, -12.73], [0.837, 9.67, -12.599], [3.451, 5.723, -12.649], [3.588, 2.425, -12.581], [5.883, 7.195, -12.534], [5.799, 4.236, -12.511], [3.644, 9.027, -12.508], [1.505, 8.092, -10.337], [0.059, 10.735, -10.326], [3.127, 10.732, -10.326], [1.567, 2.666, -10.327], [6.15, 5.422, -10.291], [4.669, 2.719, -10.316], [4.679, 8.032, -10.284], [3.097, 5.389, -10.234], [4.697, 0.882, -9.748], [3.093, 8.942, -9.683], [1.519, 6.296, -9.695], [1.593, 0.878, -9.678], [0.024, 3.594, -9.681], [3.092, 3.588, -9.66], [6.195, 8.974, -9.629], [4.631, 6.278, -9.582], [4.674, 0.89, -7.813], [3.106, 8.957, -7.775], [1.566, 0.892, -7.779], [1.538, 6.284, -7.781], [0.008, 3.589, -7.777], [-0.001, 8.969, -7.75], [3.099, 3.582, -7.769], [4.65, 6.278, -7.719], [3.123, 10.757, -7.189], [4.662, 2.682, -7.193], [0.008, 0.008, -7.175], [1.554, 8.069, -7.164], [1.552, 2.681, -7.171], [3.086, 5.376, -7.163], [4.656, 8.076, -7.149], [0.0, 5.375, -7.16], [0.002, 5.376, -5.27], [1.554, 8.069, -5.271], [0.002, 0.005, -5.279], [1.553, 2.686, -5.278], [3.097, 5.377, -5.271], [4.657, 8.074, -5.264], [3.113, 10.76, -5.286], [4.66, 2.686, -5.288], [4.656, 6.275, -4.676], [6.213, 8.97, -4.674], [4.661, 0.898, -4.677], [6.211, 3.583, -4.676], [1.55, 6.278, -4.668], [3.104, 8.97, -4.672], [1.558, 0.895, -4.678], [3.108, 3.583, -4.678], [4.659, 6.276, -2.781], [6.212, 8.966, -2.781], [4.659, 0.897, -2.781], [6.212, 3.586, -2.781], [1.553, 6.276, -2.781], [3.106, 8.966, -2.781], [1.553, 0.897, -2.781], [3.106, 3.586, -2.781], [0.0, 5.38, -2.193], [1.553, 8.069, -2.193], [0.0, 0.0, -2.193], [1.553, 2.69, -2.193], [3.106, 5.38, -2.193], [4.659, 8.069, -2.193], [3.106, 10.759, -2.193], [4.659, 2.69, -2.193], [0.0, 5.38, -0.294], [1.553, 8.069, -0.294], [0.0, 0.0, -0.294], [1.553, 2.69, -0.294], [3.106, 5.38, -0.294], [4.659, 8.069, -0.294], [3.106, 10.759, -0.294], [4.659, 2.69, -0.294], [4.659, 6.276, 0.294], [6.212, 8.966, 0.294], [4.659, 0.897, 0.294], [6.212, 3.586, 0.294], [1.553, 6.276, 0.294], [3.106, 8.966, 0.294], [1.553, 0.897, 0.294], [3.106, 3.586, 0.294], [4.659, 6.276, 2.193], [6.212, 8.966, 2.193], [4.659, 0.897, 2.193], [6.212, 3.586, 2.193], [1.553, 6.276, 2.193], [3.106, 8.966, 2.193], [1.553, 0.897, 2.193], [3.106, 3.586, 2.193], [0.0, 5.38, 2.781], [1.553, 8.069, 2.781], [0.0, 0.0, 2.781], [1.553, 2.69, 2.781], [3.106, 5.38, 2.781], [4.659, 8.069, 2.781], [3.106, 10.759, 2.781], [4.659, 2.69, 2.781], [-0.002, 5.373, 4.68], [1.55, 8.058, 4.672], [-0.001, 0.001, 4.681], [1.554, 2.69, 4.688], [3.109, 5.37, 4.675], [4.656, 8.061, 4.67], [3.099, 10.766, 4.67], [4.658, 2.692, 4.672], [4.655, 6.266, 5.29], [6.207, 8.955, 5.257], [4.651, 0.907, 5.263], [6.205, 3.585, 5.291], [1.558, 6.257, 5.286], [3.102, 8.966, 5.245], [1.552, 0.902, 5.28], [3.115, 3.587, 5.3], [3.098, 8.97, 7.12], [6.197, 8.953, 7.143], [4.644, 0.899, 7.152], [1.547, 0.904, 7.19], [1.567, 6.241, 7.181], [-0.004, 3.584, 7.188], [4.647, 6.261, 7.19], [3.121, 3.584, 7.204], [6.184, -0.01, 7.692], [1.56, 8.047, 7.71], [4.628, 8.062, 7.734], [1.556, 2.718, 7.767], [3.11, 10.745, 7.744], [6.207, 5.377, 7.805], [4.67, 2.676, 7.849], [3.117, 5.357, 7.866], [1.569, 8.051, 9.571], [0.006, 0.007, 9.569], [4.605, 8.105, 9.609], [1.555, 2.666, 9.664], [3.047, 0.011, 9.65], [-0.001, 5.391, 9.696], [4.686, 2.65, 9.775], [3.128, 5.335, 9.808], [-0.009, 8.959, 10.044], [1.506, 0.897, 10.051], [1.563, 6.278, 10.293], [4.645, 0.804, 10.29], [3.061, 8.98, 10.265], [4.673, 6.338, 10.297], [0.031, 3.621, 10.344], [3.117, 3.5, 10.397], [0.252, 8.755, 11.813], [4.993, 6.826, 12.048], [1.355, 6.529, 12.12], [4.863, 0.557, 12.088], [2.575, 9.095, 12.07], [0.285, 3.501, 12.176], [2.889, 3.031, 12.21], [0.997, 1.168, 12.273], [4.837, 2.433, 13.474], [1.952, 4.702, 13.521], [3.15, 7.284, 13.505], [3.074, 0.137, 13.612], [5.314, 9.331, 13.69], [5.281, 5.267, 13.713], [0.665, 0.295, 14.524], [0.438, 7.429, 14.649], [0.224, 3.7, 15.061], [3.569, 5.599, 15.456], [3.654, 9.159, 15.471], [3.61, 1.888, 15.545], [5.973, 5.694, 16.41], [5.997, 9.203, 16.38], [5.998, 1.771, 16.329], [2.169, 7.457, 16.355], [2.165, 0.101, 16.404], [2.217, 3.733, 16.337], [4.512, 7.425, 17.384], [4.494, 0.146, 17.424], [4.591, 3.756, 17.359], [1.426, 5.592, 18.155], [1.41, 9.167, 18.228], [1.416, 1.969, 18.166], [5.254, 5.549, 19.136], [5.247, 9.148, 19.151], [5.26, 2.011, 19.132], [2.867, 7.33, 19.158], [2.859, 0.256, 19.178], [2.844, 3.788, 19.081], [0.49, 7.37, 20.096], [0.469, 0.181, 20.118], [0.451, 3.778, 20.105], [3.575, 5.599, 20.927], [3.599, 9.136, 20.926], [3.577, 1.962, 20.941]]}}], "notes_on_the_results": {"notes": ["the search could add or remove atoms at the chemical potentials given, as if from a reservoir, and the interface energy includes what that gained; had the two crystals been their only source, with pure elements left over, the same cells would give 1.83 J/m², or less if those elements reacted in turn"]}, "run_times": ["structure search with the learned potential PET-MAD, 2 runs (109 to 207 atoms): 563 to 963 s each on 16 vCPUs (AMD EPYC).", "r²SCAN relaxation in our DFT code, 2 runs (109 to 207 atoms): 138 to 228 s each on 16 vCPUs (AMD EPYC).", "r²SCAN single point in our DFT code (109 atoms): 179 s on 16 vCPUs (AMD EPYC).", "r²SCAN single point in our DFT code (207 atoms): 209 s on 16 vCPUs (AMD EPYC)."]}